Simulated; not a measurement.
{"formula": "Li6Au5Cd", "space_group": "Immm", "property": "Bader charges", "method": {"name": "r²SCAN, with Bader's analysis of the density", "program": "our DFT code", "known_error": "In our tests on over 100 crystals, our DFT code's and VASP's mean charges of an element differed by 0.01 e in the median, and by about 0.3 e at most, in perchlorates, where our DFT code's match a calculation with all the electrons."}, "notes": ["Sites are numbered by element in the order of the structure's list, and are given only where an element's atoms differ by 0.05 e or more.", "A Bader charge is not an oxidation state: in a salt it's usually smaller, and in an alloy it also counts how the atoms share the space.", "Our own script averages the atoms' charges, and gives any maximum of the density on a bond between two like atoms of a non-metal or metalloid to those atoms.", "Electrons between the atoms, as in an electride, count as an atom's unless the density has a maximum there.", "The values leave out spin–orbit coupling."], "structure": {"cell": {"a": 4.364, "b": 6.365, "c": 13.068}, "sites": [["Li", "4g", 0, 0.2304, 0], ["Li", "8l", 0, 0.2602, 0.3277], ["Au", "2b", 0, 0.5, 0.5], ["Au", "4i", 0, 0, 0.1697], ["Au", "4j", 0.5, 0, 0.3407], ["Cd", "2c", 0.5, 0.5, 0]], "relaxed_in": "r²SCAN", "starting_structure": "a calculated one from the Alexandria database"}, "values": {"mean_charges_e": {"Li": 0.86, "Au": -1.01, "Cd": -0.1}, "charges_of_unlike_sites_e": {"Au1": -1.09, "Au2": -0.94, "Au3": -1.04}, "mean_basin_volumes_Å3": {"Li": 3.2, "Au": 27.9, "Cd": 22.9}}, "ground_state": {"method": "r²SCAN", "program": "our DFT code", "energy_above_hull_meV_per_atom": 4, "magnetic_order": "none"}, "run_times": {"this_property": ["Our DFT code, r²SCAN single point with Bader charges (12 atoms, 480 k-points): 50 s on 4 vCPUs (Intel Xeon)."]}}